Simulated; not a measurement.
{"what": "The least recoil energy that knocks SiCl off a surface, as in sputtering and in the ion step of plasma atomic layer etching", "surface": "Si(111), with one H on each top Si atom, then modified (H replaced by Cl: 3 in the cell, or 2.6 per nm²)", "kick": "It's given to the group SiCl, led by its Si, along the outward normal. All its atoms get the same velocity, whereas a real collision usually hits one. Of a recoil of the Si alone, only 44% would be the motion of the group as a whole, so its threshold could be quite different.", "series": "Other records change the material, its ending, the modifier, its coverage, the kicked atoms or the angle.", "method": "Born–Oppenheimer molecular dynamics in plane-wave PAW DFT, with r²SCAN in VASP, a cutoff of 400 eV and no dipole correction. It has a shifted 2×2 mesh, Gaussian smearing of 0.08 eV, whose free energy it follows, and the PAW files Cl, H and Si.", "search": "The kicked atoms are given one common velocity, and the rest start still, at 0 K. Velocity Verlet moves them on VASP's forces, with no thermostat and a time step that keeps each move under about 0.1 Å. As bonds stretch, the electrons are solved again from spin-polarised starts, and a lower state is taken. A trial near the threshold then goes back to about where that state became the lower. The energy that it still gains is added to the outward motion of the kicked atoms and their ligands. A trial ends once the leading atom has turned back, or has come clear, with whatever it carries, by 2.5 Å more than the covalent radii's sum and at least 4 Å, or by 0.8 Å less once it's over the whole slab and pulled by under 0.2 eV/Å. One that does neither in 1.6 ps or 700 steps, or that nears the slab's next image, counts as not leaving. One that is clear counts as leaving if it has energy to spare. That is its kinetic energy along the normal, less the binding that remains and the numerical drift of the total energy, of which a hot molecule, or one with atoms that weren't kicked, is charged only its rise's share. The binding comes from the slab and the fragment calculated apart, each neutral and as it stands. Kicks are tried until one that takes it off and one that doesn't lie within 6%. That assumes that a stronger kick never does less, which can fail where the atom runs into others or can take them with it. Where that seemed likely, a weaker kick was tried too.", "limits": "This is one site and one direction, and counts only the first flight. What leaves is taken to be neutral, and the electrons stay in their lowest state that was found. Their total spin is free to change, which a real flight may be too quick for, and would then cost more. There are no vibrations, which would spread the threshold, and no spin–orbit coupling, which would lower it for a heavy open-shell atom. It isn't the ion energy at which sputtering begins, since an ion passes on only part of its energy, and that has to be turned outwards.", "check_against_measurements": "Three thresholds in r²SCAN were checked against electron-beam damage. A threshold's largest part is the energy to free an atom, which was checked by 24 elements' cohesive energies, without zero-point or spin–orbit terms. In r²SCAN those are a mean of 0.36 eV (6%) off, and the differences between elements 0.51 eV (25%), of which 94% have the right sign. The three thresholds meet the marks that were set beforehand, but those differences miss theirs, of 20%, so a comparison between elemental solids is rough. Si's own cohesive energy is 4.67 eV, 0.2% over its sublimation enthalpy at 298 K (CODATA, 1989). Its bonds to other elements weren't checked.", "slab": "Cl₃H₁₅Si₅₄, over 115 Å². The slab was cut from the bulk crystal, with 3 bilayers and an H-capped back. The lowest bilayer and its H are held. The modified layer is the lowest, in r²SCAN+rVV10 in our DFT code, of those that learned potentials proposed after 6,698 trial structures. A plasma leaves a layer that is less ordered, and often thicker. Its lattice is r²SCAN+rVV10's, from our DFT code. Its free atoms were relaxed in r²SCAN in VASP, to a largest force of 0.03 eV/Å.", "threshold_in_r²SCAN": {"eV": 9.15, "between_eV": [9.102, 9.603], "found": "where the spare energy vanishes, by interpolation", "the_Si_leaves_just_above_it_as": "SiCl", "ratio_to_the_frozen_removal_energy": 1.46}, "the_kicked_atoms": {"about": "In r²SCAN, before the kick. Bonds are judged by distance, up to 1.25 times the covalent radii's sum, but none is counted between a compound's cations, and only one for an H on a non-metal. Bader's charges scatter by about 0.1 e between like atoms, and divide a bond between the host's own atoms unreliably.", "kicked_mass_Da": 63.5, "depth_of_the_Si_under_the_highest_atom_Å": 2.08, "bonds_to_the_rest_Å": {"Si–Si": [2.35, 2.35, 2.35]}, "bonds_within_the_group_Å": {"Si–Cl": [2.08]}, "Bader_charges_e": {"the_kicked_Si": 0.45, "the_whole_group": -0.3, "mean_of_the_atoms_that_hold_it": {"Si": 0.01}}, "the_slab's_gap_on_these_k_points_eV": 1.45}, "frozen_removal_energy": {"about": "The energy to take the kicked atoms far away with every atom frozen, theirs and the slab's, as single points on the r²SCAN structure. The slab and the free atoms are each neutral, and each the lowest that a few starting spins led to. The other methods start from r²SCAN's electronic states, and only rVV10 has long-range dispersion. Nothing relaxes, so it's more than a desorption energy.", "eV": {"r²SCAN": 6.29, "r²SCAN+rVV10": 6.53, "PBEsol": 6.12, "RPBE": 5.34, "HSE06": 6.41}, "the_methods": "agree that it costs energy", "spread_eV": 1.18, "spread_%_of_r²SCAN's": 18.8, "moments_in_r²SCAN_μB": {"free SiCl": 1, "the slab that is left": 0.0}, "note": "A level of the slab's is partly filled, by the smearing or at only some k-points, so its moment isn't an isolated vacancy's."}, "trials_in_r²SCAN": [{"kick_eV": 9.102, "outcome": "SiCl comes clear, but would fall back", "after_fs": 169, "steps_calculated": 81, "highest_rise_of_the_group's_centre_Å": 3.45, "kinetic_energy_along_the_normal_eV": 0.14, "binding_that_remains_eV": 0.16, "spare_eV": -0.07, "gained_by_changes_of_spin_state_eV": 0.02, "drift_of_the_total_energy_%_of_the_kick": 1.0}, {"kick_eV": 9.603, "outcome": "SiCl leaves", "after_fs": 137, "steps_calculated": 66, "highest_rise_of_the_group's_centre_Å": 3.74, "kinetic_energy_along_the_normal_eV": 0.79, "binding_that_remains_eV": 0.12, "spare_eV": 0.61, "gained_by_changes_of_spin_state_eV": 0.03, "drift_of_the_total_energy_%_of_the_kick": 1.0}], "the_slowest_flight_that_left": {"about": "In r²SCAN, after the kick of 9.603 eV. The rise, the kinetic energy and the pull are along the normal, for the centre of mass of the kicked atoms with any ligands that hung on them, less any that have broken away. Their moment is that within the PAW spheres, which hold only part of it.", "columns": ["fs", "rise_Å", "kinetic_energy_eV", "the_cell's_potential_energy_eV", "pull_back_eV_per_Å", "moment_μB"], "rows": [[9.69, 0.51, 8.68, 0.9, 3.41, 0.0], [20.19, 1.02, 6.51, 2.76, 4.85, 0.0], [33.98, 1.56, 3.98, 4.83, 3.9, 0.0], [49.37, 2.05, 2.62, 6.14, 2.17, 0.16], [69.17, 2.55, 1.67, 7.21, 1.82, 0.12], [93.37, 3.02, 1.02, 7.64, 0.69, 0.23], [124.17, 3.53, 0.83, 7.09, 0.24, 0.29]], "hardest_pull_eV_per_Å": 4.88, "at_a_rise_of_Å": 1.18, "as_SiCl_comes_clear": {"angle_from_the_normal_deg": 1, "kinetic_energy_of_its_sideways_motion_eV": 0.0, "kinetic_energy_of_its_rotation_and_vibration_eV": 0.24, "kinetic_energy_of_the_slab_eV": 1.32, "largest_move_of_an_atom_of_the_slab_Å": 0.31}}, "tests_of_the_method": {"The frozen removal energy in r²SCAN on a Γ-centred 3×3 mesh": {"eV": 6.28, "difference_eV": 0.0, "difference_%": 0.0}}, "structure": {"about": "In Å, with atoms counted from 0.", "cell": [[11.531, 0.0, 0.0], [-5.766, 9.986, 0.0], [0.0, 0.0, 24.6]], "symbols": ["Si", "Si", "Si", "Si", "Si", "Si", "Si", "Si", "Si", "Si", "Si", "Si", "Si", "Si", "Si", "Si", "Si", "Si", "H", "H", "H", "H", "H", "H", "H", "H", "H", "Si", "Si", "Si", "Si", "Si", "Si", "Si", "Si", "Si", "Si", "Si", "Si", "Si", "Si", "Si", "Si", "Si", "Si", "Si", "Si", "Si", "Si", "Si", "Si", "Si", "Si", "Si", "Si", "Si", "Si", "Si", "Si", "Si", "Si", "Si", "Si", "H", "H", "H", "H", "Cl", "Cl", "H", "Cl", "H"], "positions": [[1.922, 7.767, 3.496], [5.766, 1.11, 3.496], [3.844, 4.438, 3.496], [5.766, 7.767, 3.496], [9.609, 1.11, 3.496], [7.687, 4.438, 3.496], [-1.922, 7.767, 3.496], [1.922, 1.11, 3.496], [0.0, 4.438, 3.496], [0.0, 6.658, 4.28], [3.844, 0.0, 4.28], [1.922, 3.329, 4.28], [3.844, 6.658, 4.28], [7.687, 0.0, 4.28], [5.766, 3.329, 4.28], [-3.844, 6.658, 4.28], [0.0, 0.0, 4.28], [-1.922, 3.329, 4.28], [1.922, 7.767, 2.0], [5.766, 1.11, 2.0], [3.844, 4.438, 2.0], [5.766, 7.767, 2.0], [9.609, 1.11, 2.0], [7.687, 4.438, 2.0], [-1.922, 7.767, 2.0], [1.922, 1.11, 2.0], [0.0, 4.438, 2.0], [3.843, 6.659, 6.629], [7.686, 0.002, 6.629], [5.765, 3.33, 6.629], [-3.845, 6.659, 6.629], [-5.766, 9.987, 6.629], [-1.922, 3.331, 6.629], [-0.001, 6.658, 6.629], [3.843, 0.002, 6.629], [1.92, 3.331, 6.629], [1.922, 5.549, 7.415], [-0.001, 8.878, 7.415], [3.843, 2.221, 7.415], [5.765, 5.549, 7.415], [3.843, 8.878, 7.415], [7.687, 2.221, 7.415], [-1.923, 5.549, 7.415], [-3.844, 8.878, 7.415], [-0.001, 2.22, 7.415], [5.764, 5.539, 9.768], [3.833, 8.884, 9.768], [7.696, 2.227, 9.767], [-1.933, 5.556, 9.768], [-3.835, 8.884, 9.768], [-0.001, 2.21, 9.768], [1.93, 5.556, 9.767], [-0.001, 8.868, 9.768], [3.833, 2.227, 9.768], [3.842, 4.441, 10.549], [1.921, 7.769, 10.549], [5.765, 1.112, 10.497], [7.687, 4.44, 10.549], [5.765, 7.769, 10.497], [9.608, 1.112, 10.549], [-0.001, 4.44, 10.497], [-1.923, 7.769, 10.549], [1.921, 1.112, 10.549], [3.843, 4.44, 12.039], [1.921, 7.769, 12.039], [9.608, 1.112, 12.039], [-1.923, 7.769, 12.039], [5.765, 1.112, 12.579], [5.765, 7.77, 12.579], [1.921, 1.111, 12.039], [-0.001, 4.441, 12.579], [7.686, 4.44, 12.039]], "held_atoms": [0, 1, 2, 3, 4, 5, 6, 7, 8, 9, 10, 11, 12, 13, 14, 15, 16, 17, 18, 19, 20, 21, 22, 23, 24, 25, 26], "kicked_atoms": [56, 67], "direction_of_the_kick": [0, 0, 1], "moves_of_over_0.2_Å_by_the_end_of_the_trial_at_9.603_eV": {"Si 37": [0.0, 0.01, 0.23], "Si 38": [0.03, -0.02, 0.2], "Si 41": [-0.02, -0.01, 0.23], "Si 47": [-0.14, -0.04, 0.28], "Si 52": [-0.03, 0.13, 0.28], "Si 53": [0.11, -0.06, 0.26], "Si 56": [-0.14, 0.08, 3.54], "Cl 67": [0.03, -0.02, 3.9]}}, "run_times": ["r²SCAN relaxation in VASP (72 atoms): 427 s on 32 vCPUs (AMD EPYC).", "single point in VASP (r²SCAN), 6 runs (70 to 72 atoms): 91 to 349 s each on 32 vCPUs (AMD EPYC, Intel Xeon).", "single points of a free atom or molecule in VASP, in several spin states (r²SCAN), 3 runs (2 atoms): 36 to 48 s each on 16 vCPUs (AMD EPYC, Intel Xeon).", "a leg of a r²SCAN trajectory in VASP, 6 runs (72 atoms): 833 to 4,628 s each on 32 vCPUs (AMD EPYC, Intel Xeon).", "single points in VASP (r²SCAN, r²SCAN+rVV10, PBEsol, RPBE), 2 runs (70 to 72 atoms): 147 to 191 s each on 32 vCPUs (AMD EPYC, Intel Xeon).", "single points of a free atom or molecule in VASP, in several spin states (r²SCAN, r²SCAN+rVV10, PBEsol, RPBE) (2 atoms): 59 s on 16 vCPUs (AMD EPYC).", "r²SCAN single point in VASP, with Bader's charges by critic2 (72 atoms): 123 s on 32 vCPUs (AMD EPYC).", "single points in VASP (r²SCAN, HSE06), 2 runs (70 to 72 atoms): 701 to 1,062 s each on 32 vCPUs (AMD EPYC, Intel Xeon).", "single points of a free atom or molecule in VASP, in several spin states (r²SCAN, HSE06) (2 atoms): 70 s on 16 vCPUs (AMD EPYC)."]}